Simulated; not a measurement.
{"molecule": "PhNMe2", "what": "How N,N-dimethylaniline ionises, takes up an electron and breaks into ions, in the gas", "formula": "C8H11N", "smiles": "CN(C)c1ccccc1", "about": "Each species is calculated as one molecule in vacuum, in its lowest form found. Molecules are chosen to fill series, and some have never been made.", "series": ["The ions of the benzenes PhX, in the gas", "Ions by the loss of CH3 from the benzenes PhX, in the gas", "Ions by the loss of H from the benzenes PhX, in the gas", "Ions by the loss of all but Ph from the benzenes PhX, in the gas"], "method": {"program": "PySCF 2.15.1, with density fitting. Our own code converges most of its orbitals, by direct minimisation, moves the atoms, and does some of its sums in a faster order.", "structures": "Relaxed in ωB97X-D3(BJ) and def2-TZVP (def2-SVP on C and H past 12 atoms), with core potentials beyond Kr, and with diffuse s and p functions for an anion. Differences of its forces gave the harmonic vibrations. Hirshfeld's charges and spins rest on spherical, spin-restricted Hartree–Fock atoms in their ground configurations, with fractional fillings.", "search": "A neutral's shapes, conformers and spins were searched with the learned potential OrbMol-v2, and then with DFT. Each ion was relaxed in its likely spins, first in def2-SVP, from the neutral's structure, from forms that the potential proposed and, with up to 8 atoms, from stretched and bent ones. NMe2⁺ also started with a hydrogen moved on to the radical's N, O or S. An ion is given in the lowest form that any start reached, even if its bonds changed. Other isomers weren't searched for, and may lie lower.", "energies": "Differences of single points on those structures, with all electrons and scalar relativity (X2C), in x2c-TZVPPall with diffuse s, p and d functions (on H, x2c-TZVPall with a diffuse s). Each electronic state is the lowest found in ωB97X-D3(BJ), and the other methods start from it. Open shells are unrestricted, and so is a singlet where that was found to lower it. The main method is ωB97M-V, whose VV10 term is added after convergence, and B2GP-PLYP is a double hybrid. Each species has the spin that is lowest in ωB97M-V, unless all three other functionals put another lower. PBE0, and r²SCAN more so, tend to spread a hole or an extra electron too widely, which makes such ions too stable. An anion counts only if it holds its electron, in ωB97M-V and at its own structure, since the energy of one that doesn't depends on the basis.", "CCSD(T)": "On BHandHLYP's determinant of the same state, in x2c-QZVPPall with diffuse s to f functions (on H, x2c-TZVPPall with diffuse s and p). The empty orbitals are cut to the natural ones with fillings over about 10⁻⁴, and MP2 adds the rest. The valence is correlated, with the outer core of groups 1 to 12 and the filled d shell of groups 13 and 14. It isn't extrapolated to a complete basis.", "shared_terms": "Every method's value includes the same spin–orbit shift, from two-component X2C with Boettger's screening, in a split-valence basis, with 30% exact and 70% non-collinear Slater exchange, whose spin part is scaled where a transition metal's spin would otherwise change. In tests that scaling itself lowered a state by up to 0.14 eV (2% of an ionisation energy), and which states had it isn't recorded. The shift can also miss much of a degenerate level's lowering, which matters most in small radicals of heavy metals. Adiabatic values and thresholds are for 0 K, with the same unscaled zero-point energies. Vertical ones have none. An affinity is positive where the anion lies below the neutral.", "neutrals_whose_search_was_refined_in_PBE0-D3(BJ)_in_dft": ["CH3", "Ph", "NMe2"]}, "checks_against_measurements": ["On 58 measured vertical ionisation energies of main-group molecules (all closed-shell, and mostly halides, hydrides and organics), ωB97M-V is off by a mean of 0.14 eV (1.3%), which passes the limit of 3% that was set beforehand, as do its trends. Its mean signed error is -0.7%, and its largest is 0.64 eV. Its differences between related molecules are 8% off, and 123 of the 123 that are clearly not zero have the right sign. The other methods' mean errors are PBE0-D3(BJ) 2.6% on 58, r²SCAN-D4 3.9% on 58, B2GP-PLYP-D3(BJ) 1.5% on 58, CCSD(T) 0.8% on 57.", "On 34 measured adiabatic ionisation energies of main-group molecules (mostly small hydrides, halides and alkyls, and none of Ga, In, Sn or Zn), ωB97M-V is off by a mean of 0.16 eV (1.6%), which passes the limit of 3% that was set beforehand, as do its trends. Its mean signed error is -1.5%, and its largest is 0.49 eV. Its differences between related molecules are 6% off, and 62 of the 63 that are clearly not zero have the right sign. The other methods' mean errors are PBE0-D3(BJ) 2.0% on 52, r²SCAN-D4 2.6% on 52, B2GP-PLYP-D3(BJ) 1.4% on 52, CCSD(T) 0.7% on 52. Cases that ωB97M-V was probably fitted to don't count for it.", "On 16 measured thresholds of dissociative ionisation (of halomethanes, three hydrides and three carbonyls), ωB97M-V is off by a mean of 0.25 eV (2.1%), which passes the limit of 3% that was set beforehand, as do its trends. Its mean signed error is -2.1%, and its largest is 0.86 eV. Its differences between related molecules are 8% off, and 20 of the 21 that are clearly not zero have the right sign. The other methods' mean errors are PBE0-D3(BJ) 0.8% on 16, r²SCAN-D4 2.1% on 16, B2GP-PLYP-D3(BJ) 4.0% on 16, CCSD(T) 1.0% on 14.", "Vertical affinities and the other thresholds have no check of their own."], "check_of_the_search": "120 of these molecules, of up to 25 atoms, were drawn at random and calculated again from other starts, with twice the search. Of 63 main-group ones, 59 kept their ionisation energies and adiabatic affinity within 0.05 eV (about 0.5% of an ionisation energy), and in 1 a value changed by over 0.2 eV or only one search found the ion. Of 57 with a transition metal, 54 kept their ionisation energies and adiabatic affinity within 0.05 eV (about 0.5% of an ionisation energy), and in none a value changed by over 0.2 eV or only one search found the ion.", "check_in_a_second_code": "Psi4 1.11 repeated ωB97M-V's single points for 56 small molecules drawn at random, from its own first guess and with no search for the electronic state. Of 99 adiabatic ionisation energies and affinities, 88 agree within 0.02 eV (about 0.2% of an ionisation energy, or 1% of an affinity), and 9 differ by over 0.1 eV. In 8 of those Psi4's total energies are the higher, as they would be if it stopped in a higher state. The median difference is 0.3 meV. ", "doubts": ["Some of these results are doubtful; see the notes after them."], "ionisation": {"vertical_ionisation_energy": {"eV": {"ωB97M-V": 7.31, "PBE0-D3(BJ)": 7.19, "r²SCAN-D4": 7.11, "B2GP-PLYP-D3(BJ)": 7.38, "CCSD(T)": 7.38}, "agreement": "They agree on its sign, and span 0.27 eV (4% of ωB97M-V's).", "of_which_eV": {"spin–orbit": 0.0}}, "adiabatic_ionisation_energy": {"eV": {"ωB97M-V": 7.12, "PBE0-D3(BJ)": 7.03, "r²SCAN-D4": 6.95, "B2GP-PLYP-D3(BJ)": 7.21, "CCSD(T)": 7.19}, "agreement": "They agree on its sign, and span 0.26 eV (4% of ωB97M-V's).", "of_which_eV": {"zero-point": 0.0, "spin–orbit": 0.0}}, "the_ion's_relaxation_from_the_neutral's_structure_in_ωB97M-V_eV": -0.19, "the_orbital_that_is_emptied_in_ωB97M-V": {"percent_on": {"C 2p": 54, "N 2p": 37, "H 1s": 8}, "rms_radius_Å": 2.2, "without_that_electron_it_is_a": "doublet"}}, "attachment": {"notes": ["At the neutral's structure, PhNMe2⁻ isn't bound in these calculations, so no vertical affinity is given.", "No form of PhNMe2⁻ was found that holds its electron and lies less than 1 eV above PhNMe2, in ωB97X-D3(BJ) and without zero-point energy."]}, "breaking": {"a_threshold_is": "The least energy that an electron has to bring, for two parts at rest in their lowest forms. An ion can appear later than that, since no barrier or rate of breaking is calculated, and attachment happens only at the molecule's resonances, which aren't calculated either. A negative threshold means that the step gives out energy. To break a bond into neutrals or an ion pair, an electron usually has to excite the molecule first, which can take several eV more than the energy given. Only the breaks that are listed were calculated, and another, such as one within a ligand or the loss of H2 or HX, may need less.", "breaks": [{"parts": [{"species": "C7H8N (SMILES C[N]c1ccccc1)", "spins": {"C7H8N (SMILES C[N]c1ccccc1)": "doublet", "C7H8N⁺ (from the SMILES C[N]c1ccccc1)": "singlet", "C7H8N⁻ (from the SMILES C[N]c1ccccc1)": "singlet"}, "in_ωB97M-V_eV": {"adiabatic ionisation energy": 7.61, "adiabatic electron affinity": 1.52}}, {"species": "CH3", "name": "methyl radical", "spins": {"CH3": "doublet", "CH3⁺": "singlet", "CH3⁻": "singlet"}, "in_ωB97M-V_eV": {"adiabatic ionisation energy": 9.74, "adiabatic electron affinity": 0.05}}], "thresholds": [{"bond dissociation energy at 0 K": "PhNMe2 → C7H8N (SMILES C[N]c1ccccc1) + CH3", "eV": {"ωB97M-V": 2.99, "PBE0-D3(BJ)": 2.9, "r²SCAN-D4": 2.61, "B2GP-PLYP-D3(BJ)": 3.06, "CCSD(T)": 2.96}, "agreement": "They agree on its sign, and span 0.45 eV (15% of ωB97M-V's).", "of_which_eV": {"zero-point": -0.34, "spin–orbit": 0.0}}, {"dissociative ionisation": "e⁻ + PhNMe2 → C7H8N⁺ (from the SMILES C[N]c1ccccc1) + CH3 + 2 e⁻", "eV": {"ωB97M-V": 10.59, "PBE0-D3(BJ)": 10.56, "r²SCAN-D4": 10.3, "B2GP-PLYP-D3(BJ)": 10.47, "CCSD(T)": 10.6}, "agreement": "They agree on its sign, and span 0.30 eV (3% of ωB97M-V's).", "of_which_eV": {"zero-point": -0.31, "spin–orbit": 0.0}, "dissociation_energy_of_PhNMe2⁺_into_these_in_ωB97M-V_eV": 3.47}, {"dissociative ionisation": "e⁻ + PhNMe2 → C7H8N (SMILES C[N]c1ccccc1) + CH3⁺ + 2 e⁻", "eV": {"ωB97M-V": 12.72, "PBE0-D3(BJ)": 12.89, "r²SCAN-D4": 12.76, "B2GP-PLYP-D3(BJ)": 12.83, "CCSD(T)": 12.77}, "agreement": "They agree on its sign, and span 0.17 eV (1% of ωB97M-V's).", "of_which_eV": {"zero-point": -0.3, "spin–orbit": 0.0}, "dissociation_energy_of_PhNMe2⁺_into_these_in_ωB97M-V_eV": 5.6}, {"dissociative attachment": "e⁻ + PhNMe2 → C7H8N⁻ (from the SMILES C[N]c1ccccc1) + CH3", "eV": {"ωB97M-V": 1.46, "PBE0-D3(BJ)": 1.43, "r²SCAN-D4": 1.15, "B2GP-PLYP-D3(BJ)": 1.36, "CCSD(T)": 1.36}, "agreement": "They agree on its sign, and span 0.31 eV (21% of ωB97M-V's).", "of_which_eV": {"zero-point": -0.38, "spin–orbit": 0.0}}, {"dissociative attachment": "e⁻ + PhNMe2 → C7H8N (SMILES C[N]c1ccccc1) + CH3⁻", "eV": {"ωB97M-V": 2.93, "PBE0-D3(BJ)": 2.97, "r²SCAN-D4": 2.74, "B2GP-PLYP-D3(BJ)": 3.11, "CCSD(T)": 2.91}, "agreement": "They agree on its sign, and span 0.37 eV (13% of ωB97M-V's).", "of_which_eV": {"zero-point": -0.37, "spin–orbit": 0.0}}, {"ion pair": "e⁻ + PhNMe2 → C7H8N⁺ (from the SMILES C[N]c1ccccc1) + CH3⁻ + e⁻", "eV": {"ωB97M-V": 10.54, "PBE0-D3(BJ)": 10.64, "r²SCAN-D4": 10.43, "B2GP-PLYP-D3(BJ)": 10.52, "CCSD(T)": 10.55}, "agreement": "They agree on its sign, and span 0.21 eV (2% of ωB97M-V's).", "of_which_eV": {"zero-point": -0.34, "spin–orbit": 0.0}}]}, {"parts": [{"species": "C8H10N (SMILES [CH2]N(C)c1ccccc1)", "spins": {"C8H10N (SMILES [CH2]N(C)c1ccccc1)": "doublet", "C8H10N⁺ (from the SMILES [CH2]N(C)c1ccccc1)": "singlet", "C8H10N⁻ (from the SMILES [CH2]N(C)c1ccccc1)": "singlet"}, "in_ωB97M-V_eV": {"adiabatic ionisation energy": 5.59, "adiabatic electron affinity": 0.24}}, {"species": "H", "name": "hydrogen atom", "spins": {"H": "doublet", "H⁺": "singlet", "H⁻": "singlet"}, "in_ωB97M-V_eV": {"adiabatic ionisation energy": 13.45, "adiabatic electron affinity": 0.76}}], "thresholds": [{"bond dissociation energy at 0 K": "PhNMe2 → C8H10N (SMILES [CH2]N(C)c1ccccc1) + H", "eV": {"ωB97M-V": 3.81, "PBE0-D3(BJ)": 3.67, "r²SCAN-D4": 3.61, "B2GP-PLYP-D3(BJ)": 3.75, "CCSD(T)": 3.83}, "agreement": "They agree on its sign, and span 0.22 eV (6% of ωB97M-V's).", "of_which_eV": {"zero-point": -0.38, "spin–orbit": 0.0}}, {"dissociative ionisation": "e⁻ + PhNMe2 → C8H10N⁺ (from the SMILES [CH2]N(C)c1ccccc1) + H + 2 e⁻", "eV": {"ωB97M-V": 9.39, "PBE0-D3(BJ)": 9.4, "r²SCAN-D4": 9.41, "B2GP-PLYP-D3(BJ)": 9.29, "CCSD(T)": 9.37}, "agreement": "They agree on its sign, and span 0.12 eV (1% of ωB97M-V's).", "of_which_eV": {"zero-point": -0.28, "spin–orbit": 0.0}, "dissociation_energy_of_PhNMe2⁺_into_these_in_ωB97M-V_eV": 2.27}, {"dissociative ionisation": "e⁻ + PhNMe2 → C8H10N (SMILES [CH2]N(C)c1ccccc1) + H⁺ + 2 e⁻", "eV": {"ωB97M-V": 17.26, "PBE0-D3(BJ)": 17.31, "r²SCAN-D4": 17.22, "B2GP-PLYP-D3(BJ)": 17.33, "CCSD(T)": 17.43}, "agreement": "They agree on its sign, and span 0.21 eV (1% of ωB97M-V's).", "of_which_eV": {"zero-point": -0.38, "spin–orbit": 0.0}, "dissociation_energy_of_PhNMe2⁺_into_these_in_ωB97M-V_eV": 10.14}, {"dissociative attachment": "e⁻ + PhNMe2 → C8H10N⁻ (from the SMILES [CH2]N(C)c1ccccc1) + H", "eV": {"ωB97M-V": 3.57, "PBE0-D3(BJ)": 3.55, "r²SCAN-D4": 3.49, "B2GP-PLYP-D3(BJ)": 3.57, "CCSD(T)": 3.55}, "agreement": "They agree on its sign, and span 0.08 eV (2% of ωB97M-V's).", "of_which_eV": {"zero-point": -0.45, "spin–orbit": 0.0}}, {"dissociative attachment": "e⁻ + PhNMe2 → C8H10N (SMILES [CH2]N(C)c1ccccc1) + H⁻", "eV": {"ωB97M-V": 3.04, "PBE0-D3(BJ)": 3.08, "r²SCAN-D4": 2.93, "B2GP-PLYP-D3(BJ)": 3.25, "CCSD(T)": 3.11}, "agreement": "They agree on its sign, and span 0.32 eV (11% of ωB97M-V's).", "of_which_eV": {"zero-point": -0.38, "spin–orbit": 0.0}}, {"ion pair": "e⁻ + PhNMe2 → C8H10N⁺ (from the SMILES [CH2]N(C)c1ccccc1) + H⁻ + e⁻", "eV": {"ωB97M-V": 8.63, "PBE0-D3(BJ)": 8.82, "r²SCAN-D4": 8.73, "B2GP-PLYP-D3(BJ)": 8.78, "CCSD(T)": 8.65}, "agreement": "They agree on its sign, and span 0.19 eV (2% of ωB97M-V's).", "of_which_eV": {"zero-point": -0.28, "spin–orbit": 0.0}}]}, {"parts": [{"species": "Ph", "name": "phenyl radical", "spins": {"Ph": "doublet", "Ph⁺": "singlet", "Ph⁻": "singlet"}, "in_ωB97M-V_eV": {"adiabatic ionisation energy": 8.08, "adiabatic electron affinity": 1.12}}, {"species": "NMe2", "name": "dimethylaminyl radical", "spins": {"NMe2": "doublet", "NMe2⁺": "singlet", "NMe2⁻": "singlet"}, "in_ωB97M-V_eV": {"adiabatic ionisation energy, to NMe2⁺ (rearranged)": 5.76, "adiabatic electron affinity": 0.47}, "notes": ["NMe2⁺ has 1 stretched or broken C–H bond (1.97 Å) and 1 new N–H contact at a bonding distance (1.02 Å).", "In the search's def2-SVP, the lowest form with the neutral's bonds is a triplet 3.2 eV higher, which may not be a minimum."]}], "thresholds": [{"bond dissociation energy at 0 K": "PhNMe2 → Ph + NMe2", "eV": {"ωB97M-V": 4.01, "PBE0-D3(BJ)": 3.91, "r²SCAN-D4": 3.65, "B2GP-PLYP-D3(BJ)": 3.99, "CCSD(T)": 4.01}, "agreement": "They agree on its sign, and span 0.36 eV (9% of ωB97M-V's).", "of_which_eV": {"zero-point": -0.25, "spin–orbit": 0.0}}, {"dissociative ionisation": "e⁻ + PhNMe2 → Ph⁺ + NMe2 + 2 e⁻", "eV": {"ωB97M-V": 12.09, "PBE0-D3(BJ)": 12.16, "r²SCAN-D4": 11.89, "B2GP-PLYP-D3(BJ)": 12.16, "CCSD(T)": 12.24}, "agreement": "They agree on its sign, and span 0.35 eV (3% of ωB97M-V's).", "of_which_eV": {"zero-point": -0.31, "spin–orbit": 0.0}, "dissociation_energy_of_PhNMe2⁺_into_these_in_ωB97M-V_eV": 4.96}, {"dissociative ionisation": "e⁻ + PhNMe2 → Ph + NMe2⁺ (rearranged) + 2 e⁻", "eV": {"ωB97M-V": 9.76, "PBE0-D3(BJ)": 9.8, "r²SCAN-D4": 9.64, "B2GP-PLYP-D3(BJ)": 9.73, "CCSD(T)": 9.74}, "agreement": "They agree on its sign, and span 0.16 eV (2% of ωB97M-V's).", "of_which_eV": {"zero-point": -0.1, "spin–orbit": 0.0}, "dissociation_energy_of_PhNMe2⁺_into_these_in_ωB97M-V_eV": 2.64}, {"dissociative attachment": "e⁻ + PhNMe2 → Ph⁻ + NMe2", "eV": {"ωB97M-V": 2.88, "PBE0-D3(BJ)": 2.99, "r²SCAN-D4": 2.8, "B2GP-PLYP-D3(BJ)": 2.93, "CCSD(T)": 2.89}, "agreement": "They agree on its sign, and span 0.19 eV (7% of ωB97M-V's).", "of_which_eV": {"zero-point": -0.32, "spin–orbit": 0.0}}, {"dissociative attachment": "e⁻ + PhNMe2 → Ph + NMe2⁻", "eV": {"ωB97M-V": 3.54, "PBE0-D3(BJ)": 3.51, "r²SCAN-D4": 3.25, "B2GP-PLYP-D3(BJ)": 3.53, "CCSD(T)": 3.5}, "agreement": "They agree on its sign, and span 0.29 eV (8% of ωB97M-V's).", "of_which_eV": {"zero-point": -0.33, "spin–orbit": 0.0}}, {"ion pair": "e⁻ + PhNMe2 → Ph⁻ + NMe2⁺ (rearranged) + e⁻", "eV": {"ωB97M-V": 8.64, "PBE0-D3(BJ)": 8.88, "r²SCAN-D4": 8.79, "B2GP-PLYP-D3(BJ)": 8.66, "CCSD(T)": 8.62}, "agreement": "They agree on its sign, and span 0.26 eV (3% of ωB97M-V's).", "of_which_eV": {"zero-point": -0.17, "spin–orbit": 0.0}}]}], "notes": ["In ωB97M-V the lowest dissociative ionisation here is e⁻ + PhNMe2 → C8H10N⁺ (from the SMILES [CH2]N(C)c1ccccc1) + H + 2 e⁻, at 9.39 eV. It's the lowest in the other methods too.", "In ωB97M-V the lowest dissociative attachment here is e⁻ + PhNMe2 → C7H8N⁻ (from the SMILES C[N]c1ccccc1) + CH3, at 1.46 eV. It's the lowest in the other methods too."]}, "structures": [{"species": "PhNMe2", "spin": "singlet", "starts_relaxed": {"by the learned potential": 24, "by DFT": 1}, "in_ωB97X-D3(BJ)": {"parts": [{"part": "CH3", "count": 2, "distances_Å": {"C–H": [1.098, 1.102, 1.108]}, "Hirshfeld_charge_e": 0.09}, {"part": "N", "count": 1, "distances_Å": {"C–N": [1.449, 1.449]}, "Hirshfeld_charge_e": -0.11}, {"part": "C", "count": 1, "distances_Å": {"N–C": 1.391}, "Hirshfeld_charge_e": 0.04}, {"part": "CH", "count": 1, "distances_Å": {"C–C": 1.412, "C–H": 1.09}, "Hirshfeld_charge_e": -0.03}, {"part": "CH", "count": 2, "distances_Å": {"C–C": 1.394, "C–H": 1.094}, "Hirshfeld_charge_e": 0.0}, {"part": "CH", "count": 1, "distances_Å": {"C–C": 1.395, "C–H": 1.093}, "Hirshfeld_charge_e": -0.03}, {"part": "CH", "count": 1, "distances_Å": {"C–C": [1.394, 1.412], "C–H": 1.09}, "Hirshfeld_charge_e": -0.03}], "zero_point_energy_eV": 4.769, "atoms_Å": "C 0.000 0.000 0.000; N 0.822 -1.190 0.078; C 0.251 -2.438 -0.386; C 2.206 -1.049 0.089; C 2.812 0.211 0.285; C 4.199 0.338 0.325; C 5.031 -0.771 0.162; C 4.441 -2.018 -0.044; C 3.056 -2.163 -0.088; H -1.058 -0.293 -0.002; H 0.159 0.650 0.876; H 0.197 0.599 -0.911; H 0.536 -2.679 -1.428; H 0.561 -3.279 0.255; H -0.844 -2.374 -0.333; H 2.201 1.104 0.412; H 4.634 1.329 0.483; H 6.118 -0.663 0.192; H 5.069 -2.904 -0.181; H 2.639 -3.155 -0.256"}}, {"species": "PhNMe2⁺", "spin": "doublet", "⟨S²⟩_in_ωB97M-V": 0.79, "starts_relaxed": {"by the learned potential": 38, "by DFT": 2}, "in_ωB97X-D3(BJ)": {"parts": [{"part": "CH3", "count": 2, "distances_Å": {"C–H": [1.094, 1.099, 1.1]}, "Hirshfeld_charge_e": 0.23, "Hirshfeld_spin": 0.05}, {"part": "N", "count": 1, "distances_Å": {"C–N": [1.468, 1.468]}, "Hirshfeld_charge_e": 0.03, "Hirshfeld_spin": 0.35}, {"part": "C", "count": 1, "distances_Å": {"N–C": 1.346}, "Hirshfeld_charge_e": 0.08, "Hirshfeld_spin": 0.04}, {"part": "CH", "count": 1, "distances_Å": {"C–C": 1.436, "C–H": 1.09}, "Hirshfeld_charge_e": 0.07, "Hirshfeld_spin": 0.17}, {"part": "CH", "count": 1, "distances_Å": {"C–C": 1.378, "C–H": 1.093}, "Hirshfeld_charge_e": 0.08, "Hirshfeld_spin": -0.05}, {"part": "CH", "count": 1, "distances_Å": {"C–C": 1.409, "C–H": 1.093}, "Hirshfeld_charge_e": 0.12, "Hirshfeld_spin": 0.26}, {"part": "CH", "count": 1, "distances_Å": {"C–C": 1.409, "C–H": 1.093}, "Hirshfeld_charge_e": 0.08, "Hirshfeld_spin": -0.05}, {"part": "CH", "count": 1, "distances_Å": {"C–C": [1.378, 1.436], "C–H": 1.09}, "Hirshfeld_charge_e": 0.07, "Hirshfeld_spin": 0.17}], "zero_point_energy_eV": 4.768, "atoms_Å": "C 0.000 0.000 0.000; N 0.500 1.299 -0.469; C -0.426 2.157 -1.217; C 1.763 1.688 -0.220; C 2.253 2.945 -0.714; C 3.549 3.332 -0.452; C 4.404 2.503 0.301; C 3.940 1.268 0.795; C 2.649 0.856 0.546; H -1.019 -0.144 -0.370; H 0.636 -0.811 -0.382; H -0.012 -0.026 1.100; H -0.513 3.138 -0.729; H -0.069 2.289 -2.250; H -1.412 1.684 -1.240; H 1.609 3.598 -1.302; H 3.915 4.288 -0.834; H 5.430 2.820 0.504; H 4.607 0.631 1.381; H 2.308 -0.100 0.941"}}], "notes_on_the_results": {"doubts": ["In the reference determinant of B2GP-PLYP-D3(BJ), PhNMe2⁺ is a mixture of spins (⟨S²⟩ is 0.91, against 0.75 for a pure doublet), which makes B2GP-PLYP-D3(BJ) less sure.", "In the reference determinant of B2GP-PLYP-D3(BJ), C7H8N (SMILES C[N]c1ccccc1) is a mixture of spins (⟨S²⟩ is 0.97, against 0.75 for a pure doublet), which makes B2GP-PLYP-D3(BJ) less sure.", "In the reference determinant of B2GP-PLYP-D3(BJ), PhNMe2⁺ at the neutral's structure is a mixture of spins (⟨S²⟩ is 0.91, against 0.75 for a pure doublet), which makes B2GP-PLYP-D3(BJ) less sure."]}, "run_times": ["search over shapes, conformers and spins, with the learned potential OrbMol-v2, 3 runs (16 to 20 atoms): 23 to 52 s each on 4 vCPUs (AMD EPYC, Intel Xeon).", "ωB97X-D3(BJ) relaxations of a neutral species, with its vibrations, and its single points in four functionals and with spin–orbit coupling, and its ions at that structure, its Hartree–Fock orbitals and its dipole in small fields, in PySCF, 3 runs (16 to 20 atoms): 741 to 1,175 s each on 8 vCPUs (AMD EPYC).", "CCSD(T) in a quadruple-zeta basis, in PySCF, 8 runs (19 to 20 atoms): 424 to 6,094 s each on 32 vCPUs (AMD EPYC).", "search over the ions' shapes, conformers and spins, with the learned potential OrbMol-v2, 6 runs (4 to 20 atoms): 24 to 314 s each on 4 vCPUs (AMD EPYC).", "ωB97X-D3(BJ) relaxations of a cation, with its vibrations, and its single points in four functionals and with spin–orbit coupling, in PySCF, 3 runs (16 to 20 atoms): 423 to 940 s each on 8 vCPUs (AMD EPYC).", "ωB97X-D3(BJ) relaxations of an anion, in PySCF (20 atoms): 232 s on 8 vCPUs (AMD EPYC).", "CCSD(T) in a quadruple-zeta basis, in PySCF, 6 runs (16 atoms): 336 to 4,067 s each on 16 vCPUs (AMD EPYC).", "ωB97X-D3(BJ) relaxations of an anion, with its vibrations, and its single points in four functionals and with spin–orbit coupling, in PySCF, 2 runs (16 to 19 atoms): 586 to 695 s each on 8 vCPUs (AMD EPYC).", "ωB97X-D3(BJ) relaxations of a neutral species, with its vibrations, and its single points in four functionals and with spin–orbit coupling, and its ions at that structure, its Hartree–Fock orbitals and its dipole in small fields, in PySCF, 4 runs (1 to 11 atoms): 6 to 1,164 s each on 4 vCPUs (AMD EPYC).", "CCSD(T) in a quadruple-zeta basis, in PySCF, 9 runs (1 to 9 atoms): 4 to 250 s each on 4 vCPUs (AMD EPYC, Intel Xeon).", "ωB97X-D3(BJ) relaxations of a cation, with its vibrations, and its single points in four functionals and with spin–orbit coupling, in PySCF, 4 runs (1 to 11 atoms): 4 to 620 s each on 4 vCPUs (AMD EPYC, Intel Xeon).", "ωB97X-D3(BJ) relaxations of an anion, with its vibrations, and its single points in four functionals and with spin–orbit coupling, in PySCF, 4 runs (1 to 11 atoms): 4 to 691 s each on 4 vCPUs (AMD EPYC, Intel Xeon).", "CCSD(T) in a quadruple-zeta basis, in PySCF, 6 runs (11 atoms): 66 to 572 s each on 8 vCPUs (AMD EPYC)."]}